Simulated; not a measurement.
{"formula": "Sr2Ni4GeSi", "space_group": "P-3m1", "property": "plasma frequency and Fermi velocity", "method": {"name": "r²SCAN", "program": "The DFT code and BoltzTraP2 26.3.1", "known_error": "In our tests on 28 metals, its plasma frequencies missed the measured ones by 13% in the median and were mostly too high, most of all in the magnets Fe and FeSn, at 1.7 and 2.6 times the measured."}, "notes": ["BoltzTraP2 interpolated the bands from 2719 irreducible k-points. The sums over the Fermi surface are at 300 K, without spin–orbit coupling. The plasma frequency is Drude's, unscreened. All electrons are taken to have one mean free path λ, which isn't calculated. Correlations that make electrons heavier are left out."], "values": {"plasma_frequency_eV": 5.38, "rms_fermi_velocity_1e5_m_per_s": 6.19, "resistivity_times_mean_free_path_1e-16_ohm_m2": 10.9, "lowest_plasma_frequency_eV": 1.51, "highest_plasma_frequency_eV": 6.5, "resistivity_times_mean_free_path_along_best_axis_1e-16_ohm_m2": 7.51, "resistivity_times_mean_free_path_along_worst_axis_1e-16_ohm_m2": 105}, "structure": {"cell": {"a": 4.052, "c": 10.496}, "sites": [["Sr", "2d", "1/3", "2/3", 0.2515], ["Ni", "2d", "1/3", "2/3", 0.532], ["Ni", "2d", "1/3", "2/3", 0.9667], ["Ge", "1a", 0, 0, 0], ["Si", "1b", 0, 0, 0.5]], "relaxed_in": "r²SCAN", "starting_structure": "a calculated one from the Open Quantum Materials Database"}, "ground_state": {"method": "r²SCAN", "program": "dft", "energy_above_hull_meV_per_atom": 11, "magnetic_order": "none"}, "notes_on_the_results": {"notes": ["The plasma frequency is 6.50 eV in the ab plane and 1.51 along c, with a root mean square of 5.38. On their own k-mesh, these sums have 0.54 states per eV and atom at the Fermi level.", "The resistivity times λ is 7.51 × 10⁻¹⁶ Ω m² in the ab plane and 105 along c, with a harmonic mean of 10.9."]}, "run_times": {"this_property": ["r²SCAN single point with band energies (8 atoms, 400 k-points, bands at 69 k-points): 17 s on 4 vCPUs (AMD EPYC).", "r²SCAN single point with band energies, 9 runs (8 atoms, 400 k-points): from 7 s (bands at 183 k-points) to 23 s (bands at 1,360 k-points) on 16 vCPUs (AMD EPYC), summing to 2.0 min.", "BoltzTraP2, band interpolation and Boltzmann transport, 5 runs (8 atoms, 4 bands): from 5 s (69 irreducible k-points) to 50 s (2,719 irreducible k-points) on 4 vCPUs (Intel Xeon), summing to 77 s.", "Together these used 38 vCPU-minutes."]}}